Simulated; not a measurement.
{"formula": "Ti2PtAu", "space_group": "P4/mmm", "property": "a calculation that gave no result", "of": {"calculation": "magnetocrystalline anisotropy", "settings": {"functional": "r2SCAN", "self-consistent": false}}, "method": {"name": "magnetocrystalline anisotropy, for the crystal as relaxed in r²SCAN", "program": "dft"}, "notes": ["The remaining notes are on the crystal's structure and ground state.", "r²SCAN can give a metal moments that are too large, or that the real one lacks, and can choose the wrong order."], "structure": {"cell": {"a": 2.855, "c": 7.901}, "sites": [["Ti", "2g", 0, 0, 0.2406], ["Pt", "1c", 0.5, 0.5, 0], ["Au", "1d", 0.5, 0.5, 0.5]], "relaxed_in": "r²SCAN", "starting_structure": "a calculated one from the Alexandria database"}, "ground_state": {"method": "r²SCAN", "program": "dft", "energy_above_hull_meV_per_atom": 42, "magnetic_order": "antiferromagnetic"}, "notes_on_the_results": {"notes": ["The anisotropy is not settled, since the spins' response to spin–orbit coupling could not be solved."]}, "run_times": {"this_calculation": ["r²SCAN single point with force-theorem magnetic anisotropy, stopped by an error (4 atoms, 845 k-points, spin-polarised): 26 s on 16 vCPUs (AMD EPYC)."]}}